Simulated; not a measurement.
{"film": "amorphous In–Ga–Zn oxide (In:Ga:Zn = 1:4:1)", "defect": "an added water molecule", "series": "Water molecules in amorphous In–Ga–Zn oxide (In:Ga:Zn = 1:4:1), from site to site", "method": "Plane-wave PAW DFT in our DFT code, at the one k-point (¼, ¼, ¼) and at the film's own fixed lattice. r²SCAN found the structures, with the middle of a smooth cutoff at 330 eV in the searches and then at 540 eV. HSE06, DD-PBE0 and HISS are single points at those structures, at 510 eV. DD-PBE0 has 1/ε∞ = 0.294 of exact exchange, by the film's calculated ε∞, and HISS is a double range-separated hybrid. An even number of electrons was relaxed without spin, and then tested for a lower magnetic state in r²SCAN, but not in the hybrids. \"HSE06, relaxed\" is no single point, but has each structure converged again in HSE06. At each charge DFT relaxed starting structures about the site. Where a first round of those gave a form of the wanted sort, with an even number of electrons, a learned potential proposed more. The lowest form of that sort was taken, which needn't be the lowest in the cell. Where hops were searched, it then settled, step by step, into any lower minimum that it reaches with its charge kept, either over less than 0.2 eV or, if that minimum is no hop away, by a way no higher than its lowest hop. The film wasn't annealed about it. Only the neutral molecule was searched, whole or split into two hydroxyls. For those, each H in turn was also tried on every O within 6 Å of the chosen one, so they needn't be neighbours. The first starts lay within about 3.5 Å of the chosen O, and were followed wherever they relaxed to. No dispersion correction was added, which would lower a molecule's energy in the film. Its turning and rattling are treated as harmonic vibrations, which is crude in a wide void. A formation energy counts from the free molecule at rest. The edges are from a 2×2×2 mesh through Γ. Electrons that spread over more than a quarter of the atoms are the band's, and give no value. Atoms' charges and spins, lengths and harmonic wavenumbers are r²SCAN's, the last with all but the defect's own atoms held. A free energy adds the ideal gases, those atoms' modes and an O₂'s spin states, less the chosen O's three modes for each O of the film that those atoms include or replace, and no other change in the film's vibrations or edges. To see whether the glass itself had relaxed, each of r²SCAN's forms was undone and relaxed, which can miss a gain. A form one hop away wasn't, and may include one. It's the end of a hop that was recorded, and others may end lower. In, Ga and Zn count as bonded to O, F or N within 2.65, 2.35 and 2.5 Å, and to Cl within 0.35 more. Two anions are bonded within 2.1 Å, or 2.3 with Cl. A metal's count of O leaves out an added O₂. Its bond to O is broken or made if it passes that length by 0.15 Å on both sides. Coordinates are in Å from the middle of the defect's anions, or from the O that has most of a lone hole, as are a form's distances to the chosen site and to other forms. The film's change leaves out any atom that is added or taken out, with its bonds.", "film's_making": "The film is modelled by 8 cubic, periodic and stoichiometric cells of 174 atoms, with no surface and no hydrogen of their own. A learned potential cooled each from a melt, at 10 K/ps from 1,900 to 700 K, at no pressure. r²SCAN relaxed the cells to zero pressure, though a cube keeps a shear stress of about 1 GPa, and aged them: it put a vacancy (neutral, and +2) or a proton at each O, or a hydride beside each metal atom, relaxed, undid that and relaxed again, and kept any form that was over 0.04 eV lower with no O–O or metal–metal bond. A wider search can still find lower ones. A sputtered or ALD film isn't made so, and its structure may differ.", "known_errors": "At 30 sites of ten such defects in three compositions, r²SCAN's search was repeated with up to twice the starts and other random shakes. Of their 55 forms, 51 kept their energy within 0.05 eV. The other four differed by 0.3 to 0.5 eV (20 to 35% of r²SCAN's mean gap), two each way, so a search can miss a lower form. In cells four times as large, relaxed again in r²SCAN at the lower cutoff and with no new search, 55 formation energies moved by 0.13 eV, and 39 levels by 0.12 (root mean squares; both about 9% of that gap). Those of charged added O, of two holes and of two trapped electrons moved by up to 0.5. At the same structures, 16 r²SCAN levels differed in VASP by 0.04 eV, and 47 formation energies by 0.08 (root mean squares; 3 and 6% of that gap).", "lab_check": "No energy or level of this defect in an amorphous film was compared with a measurement, so those and their trends with composition are unchecked. In crystals, the enthalpies of making Zn(OH)₂, GaOOH and In(OH)₃ from their metals' oxides and water vapour were compared with measured ones, at 298 K and with r²SCAN's harmonic modes. HSE06's were 20% off (0.14 eV for each H₂O; a root mean square), within our bar of 0.2 eV, DD-PBE0's 19%, HISS's 18% and r²SCAN's 6%. HSE06's changes between metals were off by 97% of the measured changes (0.2 eV), which misses our bar of 50%, mostly as it binds GaOOH's water too weakly. The other hybrids' were about as far off, and r²SCAN's by 25%.", "cell": {"atoms": "In12 Ga48 Zn12 O102", "side_Å": 12.91, "film's_density_g/cm³": 5.53}, "site": "cell 1, site 92, an O that was chosen beside its cell's widest void", "cell's_gap_eV": {"r²SCAN": 2.08, "HSE06": 3.2, "DD-PBE0": 4.34, "HISS": 4.18, "HSE06, relaxed": 3.25}, "charges": [{"charge": "0", "starting_structures": "182", "it_is": "two hydroxyls", "its_anions": [{"atom": "O", "its_metals_(and_how_many_O_each_has)": "Ga at 1.90 Å (4 O), Zn at 2.08 Å (4 O), In at 2.38 Å (6 O)", "Bader_charge_e": -1.3}, {"atom": "O", "its_metals_(and_how_many_O_each_has)": "Zn at 1.96 Å (4 O), Zn at 2.11 Å (5 O), In at 2.28 Å (6 O)", "Bader_charge_e": -1.28}], "hydrogen": [{"nearest_O_Å": 1.001, "next_O_Å": 1.6, "between_those_O_Å": 2.57, "nearest_O's_metals": "Zn at 1.96 Å (4 O), Zn at 2.11 Å (5 O), In at 2.28 Å (6 O)", "other_H_Å": 6.941, "Bader_charge_e": 0.62}, {"nearest_O_Å": 0.98, "next_O_Å": 2.04, "between_those_O_Å": 2.88, "nearest_O's_metals": "Ga at 1.90 Å (4 O), Zn at 2.08 Å (4 O), In at 2.38 Å (6 O)", "other_H_Å": 6.941, "Bader_charge_e": 0.63}], "from_the_chosen_site_Å": 5.93, "film's_change": {"furthest_move": "O by 1.07 Å", "move_over_0.5_Å": "2 O, 1 Zn and 1 In", "bonds_broken": "2 In–O and 3 Zn–O", "bonds_made": "1 Ga–O and 1 Zn–O"}, "its_own_atoms'_wavenumbers_cm⁻¹": [3495, 2999, 1184, 1030, 1024, 704, 504, 450, 361, 349, 329, 237], "formation_energy_eV": {"r²SCAN": -0.86, "HSE06": -0.53, "DD-PBE0": -0.56, "HISS": -0.6, "HSE06, relaxed": -0.53}, "to_add_for_a_free_energy_eV": {"against": "0.01 bar of H₂O", "100 °C": 0.85}, "lowest_form_of_the_other_sort": {"it_is": "a whole molecule", "its_anions": [{"atom": "O", "its_metals_(and_how_many_O_each_has)": "Ga at 2.12 Å (5 O), In at 2.53 Å (7 O)", "Bader_charge_e": -1.29}], "hydrogen": [{"nearest_O_Å": 0.983, "next_O_Å": 1.76, "between_those_O_Å": 2.73, "nearest_O's_metals": "Ga at 2.12 Å (5 O), In at 2.53 Å (7 O)", "other_H_Å": 1.632, "Bader_charge_e": 0.64}, {"nearest_O_Å": 1.012, "next_O_Å": 1.55, "between_those_O_Å": 2.54, "nearest_O's_metals": "Ga at 2.12 Å (5 O), In at 2.53 Å (7 O)", "other_H_Å": 1.632, "Bader_charge_e": 0.65}], "from_the_chosen_site_Å": 4.65, "film's_change": {"furthest_move": "Ga by 0.19 Å"}, "its_own_atoms'_wavenumbers_cm⁻¹": [3348, 2781, 1620, 1038, 874, 810, 391, 306, 290], "formation_energy_eV": {"r²SCAN": -0.75, "HSE06": -0.39, "DD-PBE0": -0.43, "HISS": -0.49, "HSE06, relaxed": -0.39}, "to_add_for_a_free_energy_eV": {"against": "0.01 bar of H₂O", "100 °C": 0.87}}}], "two_hydroxyls_over_the_whole_molecule_eV": {"r²SCAN": -0.11, "HSE06": -0.13, "DD-PBE0": -0.13, "HISS": -0.11, "HSE06, relaxed": -0.13}, "notes": ["At charge 0, the film doesn't go back once the defect is undone, but in r²SCAN stays 0.76 eV over where it began."], "note_on_the_runs": "A run of rough relaxations has up to four, with the time of all and the steps of the longest.", "run_times": ["rough r²SCAN relaxations of a search, in our DFT code, 48 runs (174 to 177 atoms): 95 to 4,757 s each on 4 vCPUs (AMD EPYC, Intel Xeon).", "relaxations with a learned potential, and not DFT (177 atoms): 7 s on one shared H100.", "r²SCAN relaxation and single point, in our DFT code, 3 runs (174 to 177 atoms): 190 to 231 s each on 8 vCPUs (AMD EPYC).", "single points in HSE06, DD-PBE0, HISS, with the search for lower states, in our DFT code, 2 runs (177 atoms): 41 to 62 s each on one H100.", "HSE06 relaxation and single point, in our DFT code, 2 runs (177 atoms): 34 to 43 s each on one H100.", "r²SCAN force constants by finite differences, in our DFT code, 3 runs (174 to 177 atoms): 193 to 1,954 s each on 8 vCPUs (AMD EPYC, Intel Xeon).", "the molecule H₂O in each method, with its modes, in our DFT code (3 atoms): 141 s on 8 vCPUs (AMD EPYC).", "rough r²SCAN relaxations of a search, in our DFT code (174 atoms): 8 s on one H200.", "r²SCAN relaxation and single point, in our DFT code (174 atoms): 13 s on one H100.", "single points in HSE06, DD-PBE0, HISS, with the search for lower states, in our DFT code (174 atoms): 50 s on one H200.", "HSE06 relaxation and single point, in our DFT code (174 atoms): 20 s on one H200.", "single points in r²SCAN, HSE06, DD-PBE0, HISS, with the search for lower states, in our DFT code (174 atoms): 117 s on one H200.", "single points in HSE06, with the search for lower states, in our DFT code (174 atoms): 35 s on one H200."]}